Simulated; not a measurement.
{"material": "amorphous Al₅₂B₄₈ oxynitride with 49% N", "nominal_atomic_percent": {"Al": 23.58, "B": 21.77, "N": 26.78, "O": 27.87}, "how_its_cells_were_made": "The learned potential PET-MAD-S 1.6 cooled 6 melts of about 97 atoms (starting temperature 3400 to 4000 K) at 95 to 110 K/ps, with its pressure corrected to DFT's, to 45% of their starting temperature, and then to 300 K in a few ps. VASP, in r²SCAN+rVV10 without spin, then relaxed each glass's atoms and volume at 0 K. Springs kept the hot anions from pairing. So fast a quench leaves more disorder than a real glass has, and the composition may really crystallise or unmix.", "cell": "Number 6 of 6. One cell's values scatter about the glass's.", "atoms_in_the_cell": {"Al": 22, "B": 22, "N": 26, "O": 27}, "structure": {"method": "A learned potential's quench, last relaxed in r²SCAN+rVV10 by our DFT code.", "cubic_cell_side_angstrom": 10.089, "positions_angstrom": {"Al": [[2.19, 1.78, 6.95], [2.77, 2.51, 1.72], [7.16, 1.95, 2.39], [4.83, 0.36, 1.62], [1.16, 3.81, 8.9], [5.04, 7.78, 5.05], [3.29, 5.88, 7.37], [6.72, 9.84, 9.61], [9.9, 8.92, 5.92], [3.06, 9.89, 4.22], [4.3, 3.69, 8.37], [5.79, 2.54, 5.26], [9.45, 6.23, 5.4], [7.94, 7.04, 7.98], [9.12, 1.87, 8.6], [1.81, 9.75, 1.09], [8.73, 0.91, 4.29], [9.78, 3.14, 6.29], [4.37, 4.79, 5.15], [7.07, 4.97, 3.69], [2.52, 6.8, 4.33], [0.6, 8.44, 3.28]], "B": [[6.24, 4.96, 6.64], [4.85, 7.83, 0.63], [9.07, 3.85, 3.5], [3.05, 7.98, 9.05], [6.02, 0.06, 4.16], [5.29, 2.77, 0.65], [9.08, 8.12, 0.46], [4.9, 1.24, 7.89], [1.45, 8.65, 8.25], [0.63, 4.24, 1.4], [5.11, 6.44, 2.7], [5.3, 7.82, 8.23], [0.25, 2.09, 0.66], [9.08, 0.23, 1.26], [0.65, 6.69, 1.78], [9.77, 5.86, 9.75], [0.73, 2.8, 3.52], [7.63, 8.85, 5.65], [1.59, 4.6, 5.86], [7.18, 1.7, 7.41], [2.82, 2.36, 4.74], [3.43, 8.08, 6.59]], "N": [[1.33, 3.15, 0.6], [4.39, 7.6, 9.36], [2.66, 5.51, 5.63], [4.78, 7.65, 6.9], [9.61, 2.61, 4.47], [4.84, 4.85, 7.08], [2.84, 1.05, 5.45], [0.36, 0.74, 1.06], [6.72, 1.33, 4.14], [2.0, 8.75, 9.61], [6.06, 1.56, 1.03], [0.41, 5.58, 0.92], [8.42, 7.69, 6.17], [0.26, 4.87, 6.17], [3.22, 8.35, 5.2], [6.31, 4.39, 5.25], [2.09, 2.44, 3.43], [10.03, 7.94, 1.62], [0.16, 3.77, 2.64], [2.49, 7.69, 7.67], [5.86, 1.78, 6.94], [4.44, 6.34, 3.98], [0.64, 2.31, 7.81], [6.44, 8.93, 4.81], [9.02, 7.07, 9.52], [8.38, 9.39, 0.42]], "O": [[3.2, 0.82, 1.16], [8.34, 10.05, 5.88], [2.0, 3.23, 5.84], [4.44, 7.03, 1.63], [9.11, 2.47, 0.13], [3.66, 2.02, 7.99], [1.56, 6.66, 2.84], [7.65, 0.87, 8.44], [8.47, 0.77, 2.43], [9.89, 4.89, 8.81], [2.71, 4.59, 8.5], [6.38, 6.02, 2.53], [7.75, 3.56, 2.84], [7.21, 5.57, 7.33], [2.15, 9.25, 2.82], [4.15, 3.05, 4.68], [0.61, 7.49, 4.92], [4.32, 3.25, 1.51], [4.77, 10.08, 3.41], [8.77, 5.26, 4.06], [6.61, 8.17, 8.52], [0.59, 9.31, 7.47], [10.06, 9.76, 4.29], [8.22, 2.6, 7.1], [5.14, 0.27, 8.76], [5.56, 8.99, 0.89], [5.49, 3.38, 9.55]]}}, "density": {"method": "The volume that VASP's r²SCAN+rVV10 gave after the learned potential's quench.", "known_error": "It was 4% from the measured density (root mean square) in 45 oxide glasses and dense films.", "g_per_cm3": 2.63}, "thermal_conductivity": {"method": "Calculated by the harmonic theory of Allen and Feldman, in r²SCAN+rVV10 without spin, by our plane-wave PAW DFT code. That relaxed the cell's atoms again at its volume, to 0.003 eV/Å, and found its force constants by perturbation theory, at 500 eV and Γ. They were interpolated to 4×4×4 wavevectors, with the long-ranged forces of the Born charges. A mode's diffusivity sums its couplings to the others by the heat flux, and we gave that sum's delta function a Gaussian's standard deviation of 2 meV, which is four spacings of the lower half of the modes. The modes have Bose–Einstein statistics, and the structure is frozen at every temperature. Anharmonicity, the long free paths of sound waves, any electrons' heat and a film's interfaces are left out.", "known_error": "It usually reads low, and it failed its check on films. For about 55 bulk oxide glasses at room temperature, it gave a median 0.8 of the measured value, and 0.65 to 1.1 for eight in ten. About a quarter of those were measured as diffusivities, which we multiplied by our own heat capacities. For 19 oxide and nitride films the median was 0.8 too, but that range was 0.5 to 1.6, and it predicted the changes between one laboratory's films no better than assuming none. In–Zn and In–Ga–Zn oxides read 0.45 to 0.75, and no oxide of Hf or Zr could be checked. Other temperatures are nearly unchecked, and the cold values can be much lower still, as Si₃N₄'s was at 100 K.", "at_300_k_w_per_m_k": 1.07, "along_x_y_and_z_at_300_k_w_per_m_k": [1.11, 0.99, 1.1], "by_temperature_w_per_m_k": {"100 K": 0.428, "150 K": 0.657, "200 K": 0.834, "250 K": 0.967, "300 K": 1.07, "400 K": 1.21, "500 K": 1.29, "600 K": 1.35}}, "dielectric_response": {"method": "Perturbation theory in r²SCAN+rVV10 by our DFT code, on a shifted 2×2×2 mesh, with the ions' part from the harmonic modes at Γ. One soft mode can dominate that part in a cell.", "known_error": "These weren't themselves checked against measurements. In 356 oxide cells both constants were a median 2% above those of a method in VASP, whose static constant erred by about 25% against measured oxides. That one was 1.6 to 1.8 times too high for five of nine films with much La or Zr, and only 0.4 to 0.6 of the four highest measured constants, those of Nb₂O₅, SrTa₂O₆, LaLuO₃ and a bismuth borate.", "electronic_dielectric_constant": 3.18, "static_dielectric_constant": 7.39, "mean_born_charges_e": {"Al": 2.74, "B": 2.04, "N": -2.1, "O": -1.87}}, "run_times": ["r²SCAN+rVV10 relaxation, perturbation theory with a field and Allen–Feldman sums in our DFT code (97 atoms): 346 s on 16 vCPUs (AMD EPYC)."]}